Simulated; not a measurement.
{"formula": "Tl2SnO3", "space_group": "Pnma", "property": "Seebeck coefficient against doping and temperature", "of": {"carriers": "holes"}, "method": {"name": "Boltzmann equation at a constant relaxation time, on HSE06's bands with spin–orbit coupling, as our own script fitted them to its levels and r²SCAN's", "program": "The DFT code and BoltzTraP2 26.3.1", "known_error": "In our only tests with gaps over 1 eV in r²SCAN, on three oxides and TiCoSb, whose gaps reach 2.2 eV, it fell short of all 14 measured coefficients, typically by a third. Our checks add no k-points between the lines that a note describes, so a value can occasionally be off by several times what they show, above all where many bands cross near an edge, as in a supercell."}, "notes": ["Each mass is that of one parabolic band with as many holes and the same conductivity or Seebeck coefficient.", "The values without an axis are for grains of all orientations side by side.", "While one sign of carrier conducts, the coefficient depends on how the relaxation time changes with energy, and not on its length. The second set of values has scattering in proportion to the density of states, which in doped crystals missed measurements by more, nearly always falling short, and sometimes had the wrong sign.", "The highest power factor is sought among the dopings of 10¹⁷ to 10²¹ per cm³ that give the coefficient the carriers' own sign, and leave the Fermi level within 0.5 eV of the gap.", "Doping only moves the Fermi level in the static crystal's bands, which is crude at 10²¹ per cm³. Phonon drag and polarons are left out, and whether the crystal can be so doped or so heated isn't calculated.", "The remaining notes are on the crystal's structure and ground state.", "The gap in r²SCAN is typically 20 to 30% too narrow, by our tests."], "structure": {"cell": {"a": 10.265, "b": 3.247, "c": 12.603}, "sites": [["Tl", "4c", 0.1416, 0.25, 0.1063], ["Tl", "4c", 0.2975, 0.25, 0.3469], ["Sn", "4c", 0.0348, 0.25, 0.6102], ["O", "4c", 0.049, 0.25, 0.3115], ["O", "4c", 0.2046, 0.25, 0.692], ["O", "4c", 0.3945, 0.25, 0.0123]], "relaxed_in": "r²SCAN", "starting_structure": "a calculated one from the Materials Project"}, "values": {"net_doping_per_cm3": [1e+18, 1e+19, 1e+20, 1e+21], "seebeck_coefficient_microvolt_per_K": {"300 K": [579, 380, 182, 18], "600 K": [633, 434, 236, 45], "900 K": [663, 464, 265, 72]}, "seebeck_coefficient_with_scattering_by_density_of_states_microvolt_per_K": {"300 K": [559, 361, 166, 12], "600 K": [620, 422, 225, 37], "900 K": [651, 452, 254, 56]}, "seebeck_coefficient_by_axis_microvolt_per_K": {"a": {"300 K": [598, 401, 207, 23], "600 K": [655, 456, 257, 61], "900 K": [687, 489, 290, 105]}, "b": {"300 K": [578, 379, 180, 17], "600 K": [630, 432, 233, 42], "900 K": [659, 460, 262, 65]}, "c": {"300 K": [569, 371, 176, 21], "600 K": [630, 431, 234, 43], "900 K": [661, 463, 265, 73]}}, "conductivity_over_relaxation_time_1e18_per_ohm_m_s": {"300 K": [0.051, 0.51, 5.0, 34], "600 K": [0.045, 0.45, 4.4, 31], "900 K": [0.039, 0.39, 3.8, 28]}, "conductivity_over_relaxation_time_by_axis_1e18_per_ohm_m_s": {"a": {"300 K": [0.014, 0.14, 1.5, 14], "600 K": [0.015, 0.15, 1.5, 13], "900 K": [0.014, 0.14, 1.4, 13]}, "b": {"300 K": [0.12, 1.2, 12, 77], "600 K": [0.11, 1.1, 10, 71], "900 K": [0.093, 0.92, 9.0, 64]}, "c": {"300 K": [0.015, 0.15, 1.4, 9.5], "600 K": [0.013, 0.13, 1.2, 8.6], "900 K": [0.011, 0.11, 1.1, 7.8]}}, "undoped_seebeck_coefficient_microvolt_per_K": {"900 K": -295}, "undoped_seebeck_coefficient_with_scattering_by_density_of_states_microvolt_per_K": {"900 K": -680}, "undoped_seebeck_coefficient_by_axis_microvolt_per_K": {"a": {"900 K": -463}, "b": {"900 K": -185}, "c": {"900 K": -608}}, "undoped_conductivity_over_relaxation_time_1e18_per_ohm_m_s": {"900 K": 0.00034}, "undoped_conductivity_over_relaxation_time_by_axis_1e18_per_ohm_m_s": {"a": {"900 K": 0.00016}, "b": {"900 K": 0.00069}, "c": {"900 K": 0.00016}}, "undoped_carriers_of_each_sign_per_cm3": {"900 K": 3200000000000000.0}, "fermi_level_below_the_valence_band_top_eV": {"300 K": [-0.12, -0.05, 0.02, 0.2], "600 K": [-0.28, -0.16, -0.03, 0.19], "900 K": [-0.45, -0.28, -0.09, 0.18]}, "conductivity_mass_in_electron_masses": {"300 K": [0.56, 0.56, 0.56, 0.84], "600 K": [0.63, 0.63, 0.64, 0.91], "900 K": [0.72, 0.72, 0.74, 0.99]}, "seebeck_mass_in_electron_masses": {"300 K": [1.9, 1.9, 1.8, 0.6], "600 K": [1.5, 1.5, 1.4, 0.76], "900 K": [1.2, 1.2, 1.2, 0.83]}, "highest_power_factor_over_relaxation_time_1e10_W_per_m_K2_s": {"300 K": 17, "600 K": 26, "900 K": 32}, "doping_at_that_power_factor_per_cm3": {"300 K": 1e+20, "600 K": 2e+20, "900 K": 3e+20}, "seebeck_coefficient_at_that_power_factor_microvolt_per_K": {"300 K": 173, "600 K": 183, "900 K": 186}, "gap_of_these_bands_eV": 1.68}, "ground_state": {"method": "r²SCAN", "program": "dft", "energy_above_hull_meV_per_atom": 0, "magnetic_order": "none"}, "notes_on_the_results": {"notes": ["The bands are r²SCAN's, corrected by a fit to HSE06's own levels at 36 k-points. Near the edges the fit misses a point that is left out of it by about 2 meV, on average.", "The bands have a gap of 1.68 eV, against a gap of 1.39 eV in r²SCAN with spin–orbit coupling.", "The sums count the calculated bands' states within 1.2 eV of the band edges, with BoltzTraP2's limit on the Fermi function's argument (fd._FD_XMAX) set to 60. For the second set, our script finds the mean squared velocity at each energy in bins of 0.005 meV, on up to eight randomly shifted k-meshes.", "BoltzTraP2 interpolated the bands from 648 k-points that symmetry leaves distinct, and misses further points near the edges by about 3 meV. The crystal's lattice planes lie up to 12.6 Å apart, so each k-point near a band edge was put on a line of 12 across the zone, at right angles to those planes. As a check, the sums were repeated with lines of half as many, and with a Fourier series that is smoother from one line to the next, each time with other random shifts. That changes the given tables of Seebeck coefficients and conductivities by 3% or less, with a coefficient's size taken as at least 86 μV/K and at most 500.", "The undoped values hang on the gap, and the coefficient above all on the assumption that electrons and holes have the same relaxation time. At 900 K they hold only for a perfect crystal, since a real one's defects can outnumber so few carriers. At 300 and 600 K so few carriers cross the gap that they aren't given."]}, "run_times": {"this_property": ["r²SCAN+SOC single point with band energies, 12 runs (24 atoms, 24 k-points): from 22 s (bands at 6 k-points) to 88 s (bands at 46 k-points) on 16 vCPUs (Intel Xeon), summing to 11 min.", "Gaussian-process model of a hybrid's correction to the bands, 3 runs: 1 to 2 s each on 4 vCPUs (AMD EPYC), summing to 5 s.", "HSE06+SOC single point with band energies, 5 runs (24 atoms, 10 k-points, bands at 6 k-points, light settings): 2.5 to 3.2 min each on 32 vCPUs (Intel Xeon), summing to 14 min.", "r²SCAN+SOC single point with band energies, 4 runs (24 atoms, 24 k-points, bands at 67 k-points): 2.0 to 4.7 min each on 16 vCPUs (Intel Xeon), summing to 12 min.", "BoltzTraP2, band interpolation and Boltzmann transport, 3 runs (24 atoms, 12 bands): from 21 s to 33 s (both of those: 648 irreducible k-points) on 4 vCPUs (Intel Xeon), summing to 85 s.", "Together these used 14 vCPU-hours."]}}